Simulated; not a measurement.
{"formula": "Ti2Ni2AlBi", "space_group": "I-42d", "property": "elastic stiffness", "method": {"name": "r²SCAN, from the stresses under strains of about 1% with the atoms relaxed, at 0 K", "program": "dft", "known_error": "In our tests of r²SCAN on semiconductors and insulators without moments, the bulk modulus was typically 6% from the measured one (167 crystals), and the shear modulus 4%, mostly too high (57)."}, "notes": ["The constants are the independent ones, in Voigt's notation, with x along a and y in the plane of a and b.", "The first three moduli are a polycrystal's, as Hill's means of Reuss's and Voigt's bounds, and they give the sound speeds and the Debye temperature. The hydrostatic bulk modulus is a single crystal's, in the limit of zero pressure. The minimum conductivity is Cahill's estimate of what vibrations alone would carry in the same solid fully disordered, at high temperature, and isn't the crystal's.", "An elastically stable crystal can still have unstable vibrations.", "The values leave out spin–orbit coupling.", "The remaining notes are on the crystal's structure and ground state.", "Without spin–orbit coupling, the gap in r²SCAN of a compound of Pb, Bi or Po can be far wider than the real one, as it is in PbTe and Bi₂Te₃."], "structure": {"cell": {"a": 5.872, "c": 11.739}, "sites": [["Ti", "8c", 0, 0, 0.2409], ["Ni", "8d", 0.2318, 0.25, 0.125], ["Al", "4a", 0, 0, 0], ["Bi", "4b", 0, 0, 0.5]], "relaxed_in": "r²SCAN", "starting_structure": "a calculated one from the Open Quantum Materials Database"}, "values": {"bulk_modulus_GPa": 128, "shear_modulus_GPa": 73.6, "young_modulus_GPa": 185, "poisson_ratio": 0.26, "elastically_stable": true, "elastic_constants_GPa": {"C11": 233, "C12": 79.3, "C13": 75.1, "C33": 225, "C44": 71.6, "C66": 70.8}, "density_g_per_cm3": 7.37, "hydrostatic_bulk_modulus_GPa": 128, "bulk_modulus_bounds_GPa": [128, 128], "shear_modulus_bounds_GPa": [73.5, 73.6], "universal_anisotropy_index": 0.01, "bulk_over_shear_modulus": 1.74, "young_moduli_along_x_y_z_GPa": [194, 194, 189], "linear_compressibilities_along_x_y_z_per_TPa": [2.54, 2.54, 2.74], "longitudinal_sound_speed_km_per_s": 5.54, "transverse_sound_speed_km_per_s": 3.16, "mean_sound_speed_km_per_s": 3.51, "debye_temperature_K": 408, "minimum_lattice_thermal_conductivity_W_per_m_K": 1.0}, "ground_state": {"method": "r²SCAN", "program": "dft", "energy_above_hull_meV_per_atom": 49, "magnetic_order": "none"}, "run_times": {"this_property": ["r²SCAN relaxation in a fixed cell for the elastic constants, 4 runs (12 atoms, 245 k-points): from 18 s (3 steps) to 30 s (4 steps) on 16 vCPUs (AMD EPYC), summing to 94 s."]}}